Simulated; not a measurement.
{"formula": "Y2(SO4)3", "space_group": "C2/c", "property": "spin–orbit splittings at the band edges", "method": {"name": "r²SCAN with spin–orbit coupling", "program": "dft", "known_error": "In our tests on 11 semiconductors with no atom heavier than tellurium, r²SCAN's split-off energies were typically 5% under the measured ones (in Carrier and Wei, arXiv:cond-mat/0403409), while its gaps are usually too narrow, and its spin splittings have had only one test against measurement (Sakano et al., arXiv:1205.3005)."}, "notes": ["The bands, and so the gap, were made self-consistent with spin–orbit coupling, with no atom moved.", "The crystal has an inversion, which with time reversal keeps every level twofold, so no band's spins are split.", "Coordinates of k are in the reciprocal axes of the conventional cell.", "The remaining notes are on the crystal's structure and ground state.", "The gap in r²SCAN is typically 20 to 30% too narrow, by our tests."], "values": {"r²SCAN_gap_without_the_coupling_eV": 6.11, "r²SCAN_gap_with_the_coupling_eV": 6.1, "valence_top_at": "Γ", "conduction_bottom_at": "near k = (1.33, 0, −0.39)", "valence_spin_splitting_meV": 0, "valence_spin_splitting_coefficient_α_eV_Å": 0, "conduction_spin_splitting_meV": 0, "conduction_spin_splitting_coefficient_α_eV_Å": 0}, "structure": {"cell": {"a": 21.26, "b": 6.555, "c": 6.863, "beta": 110.02}, "sites": [["Y", "8f", 0.1338, 0.153, 0.1144], ["S", "4e", 0, 0.1592, 0.25], ["S", "8f", 0.1814, 0.3107, 0.6666], ["O", "8f", 0.0376, 0.2866, 0.1516], ["O", "8f", 0.0488, 0.0257, 0.4016], ["O", "8f", 0.1458, 0.4964, 0.1062], ["O", "8f", 0.149, 0.1821, 0.7872], ["O", "8f", 0.1751, 0.1855, 0.481], ["O", "8f", 0.2488, 0.1547, 0.2079]], "relaxed_in": "r²SCAN", "starting_structure": "a guess, made by putting other elements into another crystal's structure, and relaxing or resizing it with learned potentials"}, "ground_state": {"method": "r²SCAN", "program": "dft", "energy_above_hull_meV_per_atom": 0, "magnetic_order": "none"}, "notes_on_the_results": {"notes": ["Without the coupling, neither edge is a threefold level that lies clear of the other bands, so no split-off energy is given."]}, "run_times": {"this_property": ["r²SCAN+SOC single point with band energies (34 atoms, 24 k-points, with a search for the band edges over many further k-points): 47 s on 16 vCPUs (Intel Xeon)."]}}